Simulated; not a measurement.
{"subject": "Diffusion of one Mo adatom on Al(111) with Mn in a quarter of its top layer", "series": ["Adatoms on Al(111) with Mn in a quarter of its top layer, in which the adatom changes", "Mo adatoms on Al(111), with a solute in a quarter of its top layer, in which the solute changes"], "substrate": "The cell has Al₆₀Mn₄ and one adatom, in 11.35 × 11.35 Å at 60°, and is 22.5 Å high. It was cut from the fcc crystal (a = 4.014 Å in PBEsol), with close-packed rows along x, and its lowest 32 atoms are held. The added element's arrangement is a chosen model, p(2×2), and wasn't compared with others, such as mixed, clustered or misfitted ones. In PBEsol the slab's moments of over 0.3 μB are all parallel. The clean slab was relaxed in each semilocal method, also from one random shake, which found nothing lower by over 0.02 eV. No other reconstruction was tried, whatever the real face does.", "method": {"PBEsol": "Plane-wave PAW in the DFT code, with a cutoff of 420 eV (the middle of a smooth one), 3 × 3 k-points centred on Γ, Gaussian smearing of 0.15 eV extrapolated to zero, and a dipole correction. Spin is collinear, with a free moment. Each site and saddle is converged to 0.03 eV/Å on DFT's own forces, and each saddle's DFT curvature along its path is negative or nearly zero, unless a doubt says otherwise. Forces had an SCF tolerance of 1e-6 eV an atom, which is looser than the default. Each energy had the default, and the program's search for lower electronic states. In a magnetic slab that search keeps the order of the slab's moments.", "r²SCAN+rVV10": "Converged in the same way at its own lattice constant (-0.6%), with a cutoff of 510 eV. PBEsol's points didn't give its barriers, so it had a search of its own, from those paths.", "RPBE": "Converged in the same way at its own lattice constant (+1.3%), with a cutoff of 420 eV. PBEsol's points didn't give its barriers, so it had a search of its own, from those paths.", "search": "The learned potential PET-OMat-S v1.0.0, corrected to this case's 29 PBEsol points, proposed the structures. From 9 unlike places it found 3 sites and traced 3 paths between sites, and 2 exchanges with one surface atom, of which DFT followed the lowest if it came within about 0.6 eV of the hops. Every energy here is DFT's, but which sites a saddle joins, and the stability of each point in other directions, rest on that corrected potential.", "left_out": "The energies have no zero-point or thermal part, and no spin–orbit coupling. The cell is neutral, and the surface has no defects but those named."}, "known_errors": ["No measurement on a strained, capped, alloyed or partly covered metal was compared. Against 87 measured barriers on flat faces, mostly of metals, r²SCAN+rVV10's median error is 26% (0.08 eV), more often too high than too low, which misses our mark of 20%. Between cases that share an adatom or a substrate and differ by over 0.1 eV, it has the right order in 169 of 186 pairs, with a mean error of 47% of the mean difference. The measurements have errors too, and those of different laboratories sometimes differ severalfold. On the 67 that all three have, the median errors are 25% in r²SCAN+rVV10, 26% in PBEsol and 19% in RPBE.", "Against 26 measured adsorption energies of metal atoms, nearly all on metals, r²SCAN+rVV10's median error is 26% (0.53 eV; always guessing the measured median gives 15%), and it binds too strongly in 21. That misses our mark of 10%.", "A harder search from other starts, begun on another potential, was made for 24 random cases of this sort. It changed none of 31 barriers by over 0.03 eV, and 2 more had a value in only one of the searches. Rearranged structures are only met by chance, and it met one over 0.1 eV below the usual search's lowest in 1 of those cases. In one its lowest site was 1.6 eV (20%) higher.", "In 15 random cases on flat metals, two more layers with a finer k-mesh and more vacuum changed barriers by a mean of 0.01 eV (2% of their mean size) and at most 0.03 eV, and adsorption energies by a mean of 0.04 eV (1% or less of their mean size) and at most 0.14 eV. In 1 case the larger cell gave no barrier. In one more the two cells' lowest sites were unlike structures, 2.8 eV apart.", "In 11 random cases on flat metals, a wider cell changed barriers by a mean of 0.01 eV (3% of their mean size) and at most 0.07 eV, and adsorption energies by a mean of 0.04 eV (1% of their mean size) and at most 0.11 eV. In one more the two cells' lowest sites were unlike structures, 1.1 eV apart."], "meanings": "An adsorption energy is from the clean slab and the free atom, and is negative where the atom binds. A barrier for hopping is the highest saddle on the lowest route that was found from the adatom's lowest site to a copy of it, less that site's energy. A structure counts as rearranged, and not as a site, if an atom of the slab has left its place, or if the adatom lies over 2 Å below where it would touch the slab from above (by covalent radii). In an exchange the adatom takes a surface atom's place, and that atom becomes the adatom. Its barrier also counts from the lowest site.", "doubts": ["Some of these results are doubtful; see the notes after them."], "energies_eV": {"barrier for hopping, in the easiest direction": {"PBEsol": 2.982, "RPBE": 2.111}, "barrier for exchange with a surface atom": {"PBEsol": 0.278, "r²SCAN+rVV10": 0.393, "RPBE": 0.369}, "adsorption energy": {"PBEsol": -5.899, "r²SCAN+rVV10": -3.655, "RPBE": -4.271}, "adsorption energy in the rearranged structure": {"PBEsol": -6.63}}, "not_found": ["r²SCAN+rVV10 has no barrier for hopping in the easiest direction, as it didn't converge on a saddle at the top of the path."], "agreement_between_methods": ["The barrier for hopping spans 0.871 eV among these 2 methods, or 34% of their mean size.", "The adsorption energy spans 2.244 eV among these 3 methods, or 49% of their mean size.", "Of the easiest hop and exchange, exchange is lower in PBEsol and RPBE.", "They agree on the sign of each energy that more than one of them gives."], "rates_per_second": {"about": "At 25, 100, 250 and 400 °C, for crossing one copy of that saddle from the site that its barrier counts from, by transition-state theory with no tunnelling or recrossing. The prefactors haven't been checked against measurements, and an error of 0.1 eV in a barrier changes a rate 49-fold at 25 °C and 5.6-fold at 400 °C.", "hopping, in the easiest direction": {"prefactor": "6.2e12, 7.8e12, 1.1e13, 1.4e13 (assumed to be kT/h, so these rates may be tenfold off or more)", "PBEsol": "2.4e-38, 4.1e-28, 2.0e-16, 6.6e-10", "RPBE": "1.3e-23, 2.4e-16, 5.0e-8, 2.2e-3", "fastest_over_slowest": "5.3e14, 5.8e11, 2.5e8, 3.3e6"}, "exchange with a surface atom": {"prefactor": "6.2e12, 7.8e12, 1.1e13, 1.4e13 (assumed to be kT/h, so these rates may be tenfold off or more)", "PBEsol": "1.2e8, 1.4e9, 2.3e10, 1.2e11", "r²SCAN+rVV10": "1.4e6, 3.8e7, 1.8e9, 1.6e10", "RPBE": "3.6e6, 8.1e7, 3.0e9, 2.4e10", "fastest_over_slowest": "88, 36, 13, 7.3"}}, "routes_in_PBEsol": {"barrier for hopping, in the easiest direction": "Routes of this height span the whole plane. On the corrected potential one of them has 2 moves, of 3.2 and 3.2 Å, and advances by (2.8, -4.9) Å.", "barrier for exchange with a surface atom": "On the corrected potential the Al atom that is pushed out ends 4.5 Å from where the adatom was."}, "sites_and_saddles_in_PBEsol": {"lowest site": {"nearest_neighbours_A": "1 Mn at 2.13", "height_over_the_clean_slab's_outermost_atom_A": 0.83, "most_displaced_atom_of_the_slab": "Mn, by 1.00 Å, with its neighbours 1 Mo at 2.13 Å", "adatom's_Bader_charge_e": -1.18, "adatom's_Hirshfeld_moment_muB_along_the_top_layer's": 0.32, "change_in_the_work_function_eV": -0.06, "atoms_around_the_adatom_A": "Mo 0.00 0.00 0.00; Mn -1.35 0.78 -1.45; Al 2.54 0.30 -0.59; Al 1.01 -2.35 -0.59; Al 0.68 -0.39 -2.61; Al -1.81 -1.90 -0.76; Al 0.74 2.52 -0.76; Al -2.15 2.97 -0.69; Al -3.64 0.38 -0.69; Al -0.47 2.08 -3.23; Al -2.04 -0.63 -3.23"}, "saddle of the hop": {"energy_over_the_lowest_site_eV": 2.982, "place": "0.4 Å from a bridge", "nearest_neighbours_A": "2 Al at 2.42, 1 Al at 2.52", "height_over_the_clean_slab's_outermost_atom_A": 1.69, "most_displaced_atom_of_the_slab": "Al, by 0.22 Å", "adatom's_Bader_charge_e": -1.43, "adatom's_Hirshfeld_moment_muB_along_the_top_layer's": 1.6, "change_in_the_work_function_eV": -0.33, "adatom's_rough_share_of_the_motion_along_the_path": 0.46, "atoms_around_the_adatom_A": "Mo 0.00 0.00 0.00; Al -1.62 0.38 -1.76; Al 1.62 0.38 -1.75; Al 0.00 -2.04 -1.49; Mn 0.00 2.68 -1.84; Al 0.00 -0.43 -4.00; Mn -2.96 -2.13 -1.95; Mn 2.96 -2.13 -1.95"}, "saddle of the exchange": {"energy_over_the_lowest_site_eV": 0.278, "nearest_neighbours_A": "1 Mn at 2.23, 1 Al at 2.51", "height_over_the_clean_slab's_outermost_atom_A": -0.32, "most_displaced_atom_of_the_slab": "Al, by 1.17 Å, with its neighbours 1 Mn at 2.50, 1 Mo at 2.57, 1 Al at 2.65 Å", "adatom's_Bader_charge_e": -1.61, "adatom's_Hirshfeld_moment_muB_along_the_top_layer's": -0.06, "change_in_the_work_function_eV": 0.07, "adatom's_rough_share_of_the_motion_along_the_path": 0.29, "atoms_around_the_adatom_A": "Mo 0.00 0.00 0.00; Mn 0.92 2.02 -0.24; Al -1.18 0.79 -2.06; Al 2.00 -1.50 0.58; Al -1.65 -1.55 1.20; Al 0.31 -1.79 -1.95; Al 1.75 0.54 -1.98; Al -2.49 1.21 0.33; Al -2.43 -1.76 -1.72; Al 0.18 -3.45 0.32; Al 3.18 1.38 0.46; Al 0.22 3.21 -2.13; Al -0.98 3.73 0.27"}, "end of the exchange": {"nearest_neighbours_A": "1 Al at 2.56, 1 Al at 2.58, 1 Al at 2.61, 1 Al at 2.66, 1 Al at 2.72, 2 Al at 2.74, 1 Al at 2.84, 1 Mn at 2.87", "height_over_the_clean_slab's_outermost_atom_A": -0.22, "most_displaced_atom_of_the_slab": "Al, by 2.49 Å, with its neighbours 1 Mn at 2.35, 1 Mo at 2.58 Å", "place": "in the place of the atom that it pushed out", "adatom's_Bader_charge_e": -1.74, "adatom's_Hirshfeld_moment_muB_along_the_top_layer's": -0.11, "change_in_the_work_function_eV": 0.0, "atoms_around_the_adatom_A": "Mo 0.00 0.00 0.00; Al -1.45 -1.08 -1.82; Al -1.41 -1.71 1.31; Al 0.05 1.58 -2.07; Al 1.42 -0.84 -2.09; Al -1.16 2.45 0.26; Al 2.72 -0.10 0.26; Al 1.15 -2.48 0.21; Al -2.80 0.33 0.32; Mn 1.57 2.40 -0.04; Mn -1.33 -3.36 -0.35; Al -2.77 1.62 -2.07; Al 2.94 1.63 -2.06; Al 0.18 -3.35 -2.19"}, "other site 1": {"energy_over_the_lowest_site_eV": 2.945, "place": "an hcp hollow (above an atom of the second layer)", "nearest_neighbours_A": "3 Al at 2.48", "height_over_the_clean_slab's_outermost_atom_A": 1.79, "most_displaced_atom_of_the_slab": "Al, by 0.11 Å", "adatom's_Hirshfeld_moment_muB_along_the_top_layer's": 2.27, "change_in_the_work_function_eV": -0.35, "atoms_around_the_adatom_A": "Mo 0.00 0.00 0.00; Al -1.51 0.87 -1.77; Al 1.51 0.87 -1.77; Al 0.00 -1.74 -1.77; Mn 0.00 3.35 -2.03; Mn -2.91 -1.68 -2.03; Mn 2.91 -1.68 -2.03; Al 0.00 0.00 -4.10"}}, "in_the_other_searches": {"r²SCAN+rVV10": {"lowest site": {"nearest_neighbours_A": "1 Mn at 2.14", "size_of_the_adatom's_moment_muB": 1.09}}, "RPBE": {"lowest site": {"nearest_neighbours_A": "1 Mn at 2.17", "size_of_the_adatom's_moment_muB": 0.61}, "saddle of the easiest hop": {"place": "0.4 Å from a bridge", "nearest_neighbours_A": "2 Al at 2.52, 1 Al at 2.63", "size_of_the_adatom's_moment_muB": 2.54}}}, "clean_surface": {"work_function_eV": {"PBEsol": 4.11, "r²SCAN+rVV10": 4.12, "RPBE": 3.97}, "top_layer's_d_band_centre_from_the_Fermi_level_eV": {"PBEsol": {"Mn": -0.47}}, "largest_Hirshfeld_moment_of_an_atom_muB": {"PBEsol": 2.9, "r²SCAN+rVV10": 3.68, "RPBE": 3.3}}, "free_atom": {"moment_muB": {"PBEsol": 6.0, "r²SCAN+rVV10": 6.0, "RPBE": 6.0}}, "notes_on_the_results": {"doubts": ["The search in RPBE ended with a site or path that DFT hadn't converged and that might change a barrier.", "RPBE converged on a lower saddle than the one given, which the search's last paths don't include, so it may have missed a lower route.", "The search met a structure in which the atom has gone beneath the surface, or displaced or reacted with its atoms, and which is 0.73 eV lower in PBEsol, 1.38 eV lower in r²SCAN+rVV10 and 0.62 eV lower in RPBE. So any barriers are those of a metastable adatom. In PBEsol that structure is the exchange's end.", "The separate search in RPBE gave a lower barrier for hopping in the easiest direction. Its saddle isn't quite PBEsol's, so the difference may be a missed path's, and not the functional's.", "At the lowest site one of the slab's atoms has moved by 1.0 Å, so the adatom is partly embedded or the surface has buckled under it."]}, "run_times": ["r²SCAN+rVV10 relaxation of a bulk metal in the DFT code (1 atoms): 7 s on 8 vCPUs (AMD EPYC).", "r²SCAN+rVV10 relaxation of a clean slab (64 atoms): 229 s on 16 vCPUs (AMD EPYC).", "PBEsol relaxation of a bulk metal in the DFT code (1 atoms): 5 s on 8 vCPUs (AMD EPYC).", "PBEsol relaxation of a clean slab, 2 runs (64 atoms): 38 to 228 s each on 16 vCPUs (Intel Xeon, Intel Xeon 6975P-C).", "search for sites and paths on the learned potential PET-OMat-S v1.0.0 (65 atoms): 162 s on 8 vCPUs (AMD EPYC).", "PBEsol single points that steer the search in the DFT code, 7 runs (65 atoms): 73 to 218 s each on 16 vCPUs (AMD EPYC, AMD EPYC 9755, Intel Xeon 6975P-C).", "search for sites and paths on the learned potential PET-OMat-S v1.0.0, corrected to the DFT points so far, 41 runs (65 atoms): 127 to 352 s each on 8 vCPUs (AMD EPYC, Intel Xeon).", "PBEsol points that settle a minimum, and its search for lower states, in the DFT code, 3 runs (65 atoms): 208 to 362 s each on 16 vCPUs (AMD EPYC, Intel Xeon).", "PBEsol points that settle a saddle, and its search for lower states, in the DFT code, 3 runs (65 atoms): 260 to 1,687 s each on 16 vCPUs (AMD EPYC, Intel Xeon).", "PBEsol single point of a clean slab, with the search for lower states, in the DFT code (64 atoms): 420 s on 16 vCPUs (Intel Xeon).", "PBEsol states of a free atom in the DFT code (1 atoms): 10 s on 8 vCPUs (AMD EPYC).", "r²SCAN+rVV10 single point of a clean slab, with the search for lower states, in the DFT code (64 atoms): 595 s on 16 vCPUs (Intel Xeon 6975P-C).", "r²SCAN+rVV10 states of a free atom in the DFT code (1 atoms): 32 s on 8 vCPUs (AMD EPYC).", "r²SCAN+rVV10 points that settle a minimum, and its search for lower states, in the DFT code, 4 runs (65 atoms): 347 to 1,015 s each on 16 vCPUs (AMD EPYC, Intel Xeon).", "r²SCAN+rVV10 points that settle a saddle, and its search for lower states, in the DFT code, 7 runs (65 atoms): 189 to 2,462 s each on 16 vCPUs (AMD EPYC, Intel Xeon).", "r²SCAN+rVV10 single points that steer the search in the DFT code, 5 runs (65 atoms): 75 to 254 s each on 16 vCPUs (AMD EPYC, Intel Xeon 6975P-C).", "r²SCAN+rVV10 points that settle a minimum, and its search for lower states, in the DFT code, 5 runs (65 atoms): 38 to 65 s each on one H100.", "r²SCAN+rVV10 points that settle a saddle, and its search for lower states, in the DFT code, 6 runs (65 atoms): 28 to 136 s each on one H100.", "RPBE relaxation of a bulk metal in the DFT code (1 atoms): 6 s on 8 vCPUs (AMD EPYC).", "RPBE relaxation of a clean slab, 2 runs (64 atoms): 43 to 339 s each on 16 vCPUs (AMD EPYC 9755, Intel Xeon).", "RPBE single point of a clean slab, with the search for lower states, in the DFT code (64 atoms): 352 s on 16 vCPUs (AMD EPYC).", "RPBE states of a free atom in the DFT code (1 atoms): 9 s on 8 vCPUs (AMD EPYC).", "RPBE points that settle a minimum, and its search for lower states, in the DFT code, 3 runs (65 atoms): 338 to 698 s each on 16 vCPUs (AMD EPYC, Intel Xeon).", "RPBE points that settle a saddle, and its search for lower states, in the DFT code, 5 runs (65 atoms): 215 to 979 s each on 16 vCPUs (AMD EPYC, Intel Xeon).", "RPBE single points that steer the search in the DFT code, 5 runs (65 atoms): 124 to 253 s each on 16 vCPUs (Intel Xeon).", "RPBE single points that steer the search in the DFT code, 9 runs (65 atoms): 11 to 24 s each on one H100.", "RPBE points that settle a minimum, and its search for lower states, in the DFT code, 5 runs (65 atoms): 27 to 56 s each on one H100.", "RPBE points that settle a saddle, and its search for lower states, in the DFT code, 5 runs (65 atoms): 38 to 139 s each on one H100.", "r²SCAN+rVV10 single points that steer the search in the DFT code, 4 runs (65 atoms): 17 to 26 s each on one H100."]}